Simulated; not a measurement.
{"formula": "NbC", "space_group": "P6_3/mmc", "property": "surface energy and work function", "of": {"face": "(1 0 -1 1)", "terminations": ["half a plane of Nb, with C (out of 3 C) at 0.67 Å, C at 1.13 Å, half a plane of Nb at 1.35 Å, C at 2.02 Å, Nb at 2.24 Å, 2 Nb at 2.69 Å and 3 C at 3.36 Å beneath it as cut", "C, with Nb at 1.11 Å, half a plane of Nb at 1.56 Å, 2 C (out of 3 C) at 2.23 Å, C at 2.69 Å, half a plane of Nb at 2.91 Å and Nb at 3.36 Å beneath it as cut"]}, "method": {"name": "r²SCAN on a slab", "program": "dft", "known_error": "In our r²SCAN tests, work functions were 0.2 eV too low on average and up to 0.7 (37 faces of 16 crystals), and five elements' mean surface energies within 21% of measurement; compounds' are untested."}, "notes": ["The surface stress is rough: in our test on one face of a metal, it went from 0.8 to 1.9 N/m with the mesh and the thickness.", "The cut isn't flat, but goes round some atoms.", "The cut breaks 45.9 Nb–Nb (3.15 to 3.19 Å) and 25.9 Nb–C (2.22 to 2.26 Å) bonds per nm², for the two new faces together.", "The slab's two sides differ, so its energy and stress are their means, and any pair of numbers is in the order of the terminations.", "The slab is bare and stoichiometric. A learned potential (PET-OMat) chose its cut and starting positions, from which r²SCAN relaxed it, with its middle held. A reconstruction may have been missed, and no other thickness was tried."], "caution": "The crystal's structure or ground state is in some doubt; see the notes after the results.", "values": {"mean_surface_energy_J_per_m2": 2.34, "work_function_eV": [3.59, 4.28], "mean_tensile_surface_stress_averaged_over_directions_N_per_m": 2.9, "outer_atoms_move_out_from_slab_middle_A": [{"Nb": -0.29}, {"C": -0.32}]}, "measured": ["Measured on NbC (Fm-3m): mean surface energy 2.35 J/m².", "Measured on NbC (Fm-3m): work function 4.02 eV (298 K).", "Measured on NbC (Fm-3m): work function 3.8 eV."], "structure": {"cell": {"a": 3.152, "c": 15.662}, "sites": [["Nb", "2b", 0, 0, 0.25], ["Nb", "4f", "1/3", "2/3", 0.0838], ["C", "2a", 0, 0, 0], ["C", "4f", "1/3", "2/3", 0.6646]], "relaxed_in": "r²SCAN", "starting_structure": "a calculated one from the Open Quantum Materials Database", "slab": {"atoms": 48, "thickness_A": 10.8, "surface_cell": {"a": 3.15, "b": 15.98, "gamma": 84.3}}}, "ground_state": {"method": "r²SCAN", "program": "dft", "energy_above_hull_meV_per_atom": 24, "magnetic_order": "none"}, "notes_on_the_results": {"notes": ["The remaining notes are on the crystal's structure and ground state.", "Another structure of this formula, a measured one (COD 9008682) in space group Fm-3m, lies 17 meV per atom below the crystal."]}, "run_times": {"this_property": ["The learned potential PET-OMat, first guess at the structure, which DFT may not use (12 atoms): 8 s on 4 vCPUs (Intel Xeon).", "The learned potential PET-OMat, screening and relaxations of candidate slabs, 4 runs: from 39 s (at most 112 atoms, 1 face) to 2.0 min (at most 112 atoms, 13 faces) on 16 vCPUs, summing to 5.6 min.", "r²SCAN relaxation in a fixed cell, 3 runs (cell with vacuum): from 17 s (24 atoms, 84 k-points, 5 steps) to 2.5 min (48 atoms, 36 k-points, 6 steps) on 16 vCPUs, summing to 3.2 min.", "r²SCAN single point, 6 runs: from 15 s (24 atoms, 180 k-points, cell with vacuum) to 5.0 min (48 atoms, 72 k-points, cell with vacuum) on 16 vCPUs, summing to 7.1 min.", "Together these used 4.2 vCPU-hours.", "These runs were for 3 cuts of its faces together."]}}